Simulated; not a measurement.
{"formula": "CaRhSn2", "space_group": "Cmcm", "property": "electron–phonon coupling and superconductivity", "method": {"name": "Harmonic phonons and their coupling to the electrons by linear response in r²SCAN, without spin–orbit coupling, and then the isotropic Eliashberg equations, with an assumed μ* of 0.13, the conventional value (arXiv:cond-mat/9604124), which we take at the phonons' root mean square energy", "program": "dft", "known_error": "In our tests on 39 superconductors it gave 0.3 to 5.5 times the measured transition temperature, and typically 1.3 times, on 20 its λ was typically 1.5 times the value inferred from experiment, and a few metals that hardly superconduct, or don't, got transitions of up to 12 K."}, "notes": ["The mesh of phonons stands for a supercell 13 Å wide. The electrons' smearing of 0.4 eV, with which the phonons were calculated, can hide a weak charge-density wave. For the sums over the Fermi surface, the phonons and their coupling were interpolated onto a much denser mesh.", "With an eighth of the points on the mesh for the Fermi surface, λ comes out within 1%. The full mesh's density of states is within 3% of the converged one. The phonons' own mesh wasn't refined. At q = (0, 0, 0.5), q = (0, 1, 0.5) and q = (0.5, 0.5, 0) in the reciprocal axes of the cell that is given, where a distortion would double the primitive cell, the phonons are merely interpolated, so an instability there could be missed.", "A transition temperature of zero means that none was found down to 0.1 K."], "structure": {"cell": {"a": 4.374, "b": 10.904, "c": 7.451}, "sites": [["Ca", "4c", 0, 0.0665, 0.25], ["Rh", "4c", 0, 0.7905, 0.25], ["Sn", "8f", 0, 0.3545, 0.0476]], "relaxed_in": "r²SCAN", "starting_structure": "a calculated one from the Materials Project"}, "values": {"electron_phonon_coupling_lambda": 0.29, "lambda_by_the_element_that_moves": {"Ca": 0.05, "Rh": 0.07, "Sn": 0.16}, "three_lowest_branches_share_of_lambda_percent": 24, "most_strongly_coupled_share_of_the_zone_that_gives_half_of_lambda_percent": 44, "superconducting_temperature_K": 0.0, "superconducting_temperature_at_other_mu_star_K": {"0.10": 0, "0.16": 0}, "superconducting_temperature_anisotropic_K": 0.0, "sommerfeld_coefficient_with_phonon_enhancement_mJ_per_K2_per_mol_of_formula_units": 4.3, "states_of_both_spins_at_fermi_level_per_eV_per_atom": 0.35, "plasma_energy_eV": 4.2, "root_mean_square_fermi_speed_1e6_m_per_s": 0.65, "coupling_weighted_logarithmic_mean_phonon_energy_meV": 13, "coupling_weighted_root_mean_square_phonon_energy_meV": 15, "lambda_times_mean_square_phonon_energy_meV2": 64, "phonon_energy_below_which_half_of_lambda_lies_meV": 13, "highest_phonon_energy_meV": 26}, "ground_state": {"method": "r²SCAN", "program": "dft", "energy_above_hull_meV_per_atom": 0, "magnetic_order": "none"}, "run_times": {"this_property": ["r²SCAN single point, 2 runs (8 atoms): 9 s (72 k-points) and 12 s (540 k-points) on 4 vCPUs.", "r²SCAN relaxation (8 atoms, 240 k-points, 2 steps): 12 s on 4 vCPUs (AMD EPYC 9R45).", "r²SCAN DFPT electron–phonon coupling with its ground state, Boltzmann resistivity and Eliashberg equations (8 atoms, 324 k-points, 12-point q-mesh, 2,592-point fine k- and q-mesh): 41 min on 60 vCPUs (Intel Xeon).", "Together these used 41 vCPU-hours."]}}